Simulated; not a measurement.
{"formula": "Ni9Al2Sn", "space_group": "P4/mmm", "property": "orbital make-up of the electronic states", "method": {"name": "r²SCAN, with Löwdin's projections of the states", "program": "our DFT code", "known_error": "In our tests on 61 crystals, our DFT code and VASP agreed within 0.05 eV on a centre and 1 point on a share nine times in ten, but another choice of orbitals often changes a share by 10 to 60% of itself, and typically moves a centre by 0.1 eV, or by 0.3 for an early metal's d and 0.7 for a metal's p."}, "notes": ["Our DFT code projects the states on free atoms' orbitals, made orthogonal by Löwdin's method, and our own script averages over energy, so counts and shares are approximate.", "A shell's centre is the mean energy of the middle 80% of its filled states, over all its element's atoms, and its marks are the means around their 10% and 90% points. Its count includes its share of the bonds, so a formally empty shell has one too.", "Energies are from the Fermi level, and states are counted down to −12 eV, or −17 for Al 3p, Sn 5s and Sn 5p. A shell may have gaps between its marks, so its centre is a mean and needn't be a level. Weight in a distant band can pull a mark far out, and the centre too.", "Densities of states are of both spins, and are converged to about 5%, except beside narrow peaks and in dips. Those at the Fermi level are averaged over about 0.1 eV, so beside a steep edge they take in its tail.", "The rest of the states lies in shells that aren't named, such as most elements' outer s, or in no orbital, as between the atoms. Most metals' empty p shells aren't projected on, so their neighbours' counts and shares take in part of that weight.", "These states are calculated without spin–orbit coupling, which would split Sn 5p."], "caution": "The crystal's structure or ground state is in some doubt; see the notes after the results.", "structure": {"cell": {"a": 3.595, "c": 10.68}, "sites": [["Ni", "1a", 0, 0, 0], ["Ni", "2e", 0, 0.5, 0.5], ["Ni", "2g", 0, 0, 0.3385], ["Ni", "4i", 0, 0.5, 0.1787], ["Al", "2h", 0.5, 0.5, 0.3392], ["Sn", "1c", 0.5, 0.5, 0]], "relaxed_in": "r²SCAN", "starting_structure": "a calculated one from the Alexandria database"}, "values": {"filled_shells": {"Ni 3d": {"electrons_per_atom": 8.9, "centre_eV": -1.99, "lower_mark_eV": -3.8, "upper_mark_eV": -0.7}, "Al 3p": {"electrons_per_atom": 2.4, "centre_eV": -4.32, "lower_mark_eV": -7.4, "upper_mark_eV": -1.8}, "Sn 5s": {"electrons_per_atom": 1.5, "centre_eV": -8.55, "lower_mark_eV": -10.9, "upper_mark_eV": -2.6}, "Sn 5p": {"electrons_per_atom": 2.9, "centre_eV": -4.67, "lower_mark_eV": -7.5, "upper_mark_eV": -2.1}}, "states_at_the_fermi_level_per_eV_per_atom": 0.59, "mean_states_per_eV_per_atom_in_ranges_from_the_fermi_level": {"−1.5 to 0 eV": 1.95, "−0.3 to 0 eV": 0.55, "0 to 0.3 eV": 0.59, "0 to 1.5 eV": 0.43}, "shares_at_the_fermi_level_percent": {"Ni 3d": 85, "Al 3p": 4, "Sn 5p": 2, "Sn 5s": 1, "the rest": 9}, "states_at_the_fermi_level_per_eV_per_atom_of_its_element": {"Ni 3d": 0.67, "Al 3p": 0.13, "Sn 5s": 0.075, "Sn 5p": 0.16}}, "ground_state": {"method": "r²SCAN", "program": "our DFT code", "energy_above_hull_meV_per_atom": 11, "magnetic_order": "ferromagnetic", "kind_of_order_is_decided_in_this_method": false}, "notes_on_the_results": {"notes": ["Within 1.5 eV of the Fermi level the density of states, per eV and atom and averaged over about 0.1 eV, is highest (3.26) at −1.30 eV. It stays above half of that from −1.78 to −0.58 eV, which reaches beyond those 1.5 eV. Within 1.5 eV of the Fermi level it is lowest (0.30) at the upper end of that range.", "The remaining notes are on the crystal's structure and ground state.", "The magnetic order is undecided, since the lowest states are too close to rank with confidence. DFT often gives a metal weak moments that the real one lacks, so this one's may not be real."]}, "run_times": {"this_property": ["Our DFT code, r²SCAN single point with density of states (12 atoms, 400 k-points, 1,944-point k-mesh for the density of states, spin-polarised): 63 s on 16 vCPUs (AMD EPYC)."]}}